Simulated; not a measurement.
{"formula": "Y2O2Te", "space_group": "I4/mmm", "property": "point defect", "of": {"defect": "O vacancy"}, "method": {"name": "HSE06 supercell at one k-point, with the atoms held where r²SCAN left them after a search in PBEsol, and corrected for its size", "program": "VASP 6.6.1, with our DFT code for the band gap and the permittivities, and pydefect 0.10.1 for the correction", "known_error": "Seven anion vacancies' levels were 0.5 eV from measured ones on average."}, "notes": ["Charges from +2 to 0 were calculated, in a supercell of 60 atoms whose images lie 11.1 Å apart. There, at one mean-value k-point, away from Γ, VASP relaxed six defect structures with PBEsol, and then, with r²SCAN, the best at each charge that the defect held. A relaxation stops, often at its first step in the second functional, once it is predicted to gain under 4 meV more in the first or 8 meV in the second, and that gain is counted. One that runs out of steps may have up to 50 meV left. The size correction (after Kumagai and Oba) uses a static permittivity of 14 to 28 by axis.", "The remaining notes are on the crystal's structure and ground state.", "The gap in r²SCAN is typically 20 to 30% too narrow, by our tests."], "caution": "Some of these results are doubtful; see the notes after them.", "structure": {"cell": {"a": 3.924, "c": 12.464}, "sites": [["Y", "4e", 0, 0, 0.3367], ["O", "4d", 0, 0.5, 0.25], ["Te", "2a", 0, 0, 0]], "relaxed_in": "r²SCAN", "starting_structure": "a calculated one from the Materials Project"}, "values": {"host_band_gap_eV": 1.65, "stable_charges": [2, 1, 0], "further_charges_may_be_stable": true, "transition_levels": [{"charges": "+2/+1", "above_valence_band_eV": 0.53, "below_conduction_band_eV": 1.12}, {"charges": "+1/0", "above_valence_band_eV": 1.38, "below_conduction_band_eV": 0.28}]}, "ground_state": {"method": "r²SCAN", "program": "our DFT code", "energy_above_hull_meV_per_atom": 0, "magnetic_order": "none"}, "notes_on_the_results": {"notes": ["VASP then ran HSE06 on three of the defect's structures and on the perfect cell, with the atoms held. Those are the states that were stable in r²SCAN or might become so, and the hybrid hasn't tested any other charge. The valence-band top is the perfect cell's highest level, moved by r²SCAN's step from its k-point to the true top, and the gap of 1.7 eV is HSE06's by our DFT code. These values leave out spin–orbit coupling, which narrows the ground state's gap by 0.02 eV.", "As the Fermi level rises through the gap, the defect's charge goes from +2 to +1, then 0. (+2/+1) lies 0.53 eV above the valence-band top and 1.12 eV below the conduction-band bottom. (+1/0) lies 1.38 eV above the valence-band top and 0.28 eV below the conduction-band bottom. No negative state was found to be stable in the gap.", "Counting from the valence-band top, the study from r²SCAN's energies, in the same gap, has (+2/+1) at 0.52 eV; (+1/0) at 1.40 eV.", "At a charge of +2, its 4 nearest Y (at first 2.24 Å away) move about 0.25 Å outwards. At a charge of +1, with one unpaired electron and 87% of the atoms' spin on four Y, its 4 nearest Y (at first 2.24 Å away) move about 0.1 Å outwards. At a charge of 0, its 4 nearest Y (at first 2.24 Å away) move about 0.05 Å outwards.", "No run was made at a negative charge, since the search stops where PBEsol shows no level of the defect's own for more electrons, so such a state isn't ruled out."]}, "run_times": {"this_property": ["Our DFT code, r²SCAN single point (5 atoms, 100 k-points): 4 s on 4 vCPUs (AMD EPYC).", "Our DFT code, HSE06 single point with band energies (5 atoms, 147 k-points, bands at 4 k-points): 6.1 min on 16 vCPUs (AMD EPYC).", "Our DFT code, r²SCAN single point with band energies (5 atoms, 243 k-points, bands at 4 k-points): 5 s on 4 vCPUs (AMD EPYC).", "Our DFT code, r²SCAN DFPT Γ-point phonons, permittivity and Born charges with their ground state (5 atoms, 147 k-points, further k-points of its own for the field's response): 34 s on 4 vCPUs (AMD EPYC).", "pydefect, finite-size charge corrections, 8 runs: 2 to 7 s each on 4 vCPUs (AMD EPYC), summing to 27 s.", "Its runs, timed or not, include those on the perfect crystal, and the semilocal search for the defect's structures."]}}